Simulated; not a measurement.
{"fragment": "Hf(NH2)", "formula": "HfH2N", "face": "HfN(100)", "about": "Part of a network of reactions for the thermal atomic layer deposition of HfN on itself. The slab was cut from the crystal at rev-vdW-DF2's lattice (a = 4.529 Å), and is 6.9 Å thick, with its lowest 50% of atoms held and Hf and N outermost. In rev-vdW-DF2 it had the lowest surface energy of 6 endings with the film's own formula, of 6 low-index faces that aren't polar, each in its smallest cell. In rev-vdW-DF2's tests of this slab with Cl, CO and an adatom, a finer k-mesh than the energies' moved an energy of adsorption by up to 0.02 eV (1.1%), a wider cell (where the site was the same) by 0.01 eV (0.6%), and more held layers by 0.07 eV (3.0%), where the percentages are of those energies' mean size. Its low work function can bring the program's warning of density in the vacuum, but 7.5 Å more vacuum moved the energies of NH₃, NH₂ and Br by at most 0.001 eV (0.1% of their binding). Vibrations are taken on a rigid slab, so by the reduced mass the stretch of a bond to one of its N, other than H's, can be a quarter or more too low.", "method": "Plane-wave PAW DFT. rev-vdW-DF2 made the structures and vibrations, from starts that learned potentials proposed, and r²SCAN+rVV10, optB88-vdW and RPBE are single points on those structures. optB88-vdW is close kin to rev-vdW-DF2, so their agreement shows little, and RPBE has no dispersion, so it binds large fragments too weakly. A star marks what is adsorbed. Each fragment is alone in its cell on a clean face, where a film that grows is crowded and rough. Energies are electronic, with no zero-point energy unless they say so. The slab is Hf40N40, with its lowest 40 atoms held, in a cell of 1.03 nm² by 25 Å, with a dipole correction. Its k-mesh is 2×2 shifted for structures and 3×3 for energies, which are extrapolated from a Gaussian smearing of 0.2 eV. Each energy had a search for lower electronic states. rev-vdW-DF2's also tested for a magnet, and the other methods have spin only where it found one. Free molecules and solids were relaxed in rev-vdW-DF2 too, in cells and meshes of their own, and each method has one cutoff for them and the slab. Atoms count as bonded within 1.22 times the sum of their covalent radii plus 0.1 Å, and hollows of different stacking aren't told apart. Wavenumbers are with the slab held still, so by the reduced mass the stretch of a bond to one of its atoms is too low, by up to about half where that atom is much the lighter.", "search": "The learned potential PET-MAD relaxed 40 starts, which were made by docking it at random sites. It then tried 16 changes to the lowest. Another learned potential relaxed 96 more starts. DFT relaxed 2 of the proposed structures.", "known_errors": ["Against 9 binding energies of H, O and small molecules on Ru, Rh and Ir, derived from measurements, the mean absolute error was 0.33 eV (29% of the mean size) in rev-vdW-DF2, 0.49 (43%) in r²SCAN+rVV10, 0.33 (29%) in optB88-vdW and 0.29 (25%) in RPBE. In rev-vdW-DF2, all of them were too strong. RPBE's error is mostly that of NH₃ and two alkanes, which it binds too weakly or not at all. In rev-vdW-DF2, 7 differences between them of over 0.2 eV (0.61 on average) were 25% off, and 100% had the right sign. So rev-vdW-DF2 missed our pass mark (0.2 eV and 25%, with differences under 50% off and 85% right in sign). Trends between faces are barely tested. No measured case had a halogen, a precursor or a large ligand, or was on Mo or a compound.", "In all 26 whole reactions that were checked against tabulated enthalpies (of metal halides, carbonyls and RuO₄), all four methods put the way from the gaseous precursor to the film too far uphill, by a mean 1.6 to 1.9 eV a molecule (47% to 57% of the mean size). Their spread doesn't show this error, and how it's shared among the steps is unknown.", "A random 75 early fragments were searched again, about three times as hard and from another seed. In rev-vdW-DF2 that found a state over 0.1 eV lower (3% of a mean formation energy) in 6 of them, by at most 0.8 eV. The larger ones among them had had about 50 to 65 starts on PET-MAD, where later ones have 112."], "formation_energy_eV": {"reaction": "Hf(solid) + NH3(g) → Hf(NH2)* + 0.5 H2(g)", "rev-vdW-DF2": 0.14, "r²SCAN+rVV10": -0.05, "optB88-vdW": -0.04, "RPBE": 0.72, "range": "0.77 eV, 324% of their mean size (0.19 eV without RPBE)", "signs": "differ"}, "in_rev-vdW-DF2": {"bonded": "Hf to 4 Hf and 1 N; N to 1 Hf", "bonds_to_the_slab_Å": {"Hf1–N(s)": [2.08], "Hf1–Hf(s)": [3.1, 3.1, 3.1, 3.11], "N2–Hf(s)": [2.31]}, "own_bonds_Å": {"Hf1–N2": 2.15, "N2–H3": 1.03, "N2–H4": 1.03}, "bader_charge_e": 0.03, "bader_charges_e": {"Hf1": 0.7, "N2": -1.35, "H3": 0.34, "H4": 0.34}, "work_function_eV": {"clean": 2.87, "with_it": 2.83}, "d_band_centre_of_the_bonded_atoms_when_clean_eV": 1.44, "moment_of_the_cell_μB": 0.63, "largest_move_of_a_slab_atom_Å": 0.13, "wavenumbers_cm-1": "64 81 120 150 310 439 456 584 590 1445 3290 3374", "poses_and_their_eV_above_it_on_the_structures_mesh": [["Hf to 4 Hf and 1 N; N to 1 Hf", 0.0], ["Hf to 4 Hf and 1 N", 0.54]], "structure_Å": "Hf1 0.00 0.00 2.03; N2 -0.96 -1.90 2.28; H3 -1.90 -1.90 2.70; H4 -0.41 -2.66 2.72; Hf(s) 2.06 -1.04 -0.04; Hf(s) -1.04 -2.07 -0.02; Hf(s) 1.03 2.06 -0.05; Hf(s) -2.06 1.03 -0.04; N(s) -0.01 -0.01 -0.04"}, "run_times": ["a search for a fragment's poses with the learned potential PET-MAD (84 atoms): 96 s on 16 vCPUs (AMD EPYC).", "relaxations with a learned potential, and not DFT (84 atoms): 12 s on one shared H100.", "rev-vdW-DF2 relaxation of a slab, 3 runs (80 to 84 atoms): 41 to 304 s each on 16 vCPUs (AMD EPYC, Intel Xeon).", "rev-vdW-DF2 single point on a slab, with a search for lower electronic states, 3 runs (80 to 84 atoms): 50 to 641 s each on 16 vCPUs (AMD EPYC, Intel Xeon).", "r²SCAN+rVV10 single point on a slab, with a search for lower electronic states, 2 runs (80 to 84 atoms): 185 to 770 s each on 16 vCPUs (AMD EPYC).", "optB88-vdW single point on a slab, with a search for lower electronic states, 2 runs (80 to 84 atoms): 68 to 403 s each on 16 vCPUs (AMD EPYC).", "RPBE single point on a slab, with a search for lower electronic states, 2 runs (80 to 84 atoms): 60 to 324 s each on 16 vCPUs (AMD EPYC).", "rev-vdW-DF2 force constants of an adsorbate by finite differences in the DFT code (84 atoms): 906 s on 16 vCPUs (AMD EPYC)."]}